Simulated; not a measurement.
{"formula": "Zn2GeO4", "space_group": "R-3", "property": "relaxed structure and ground state", "method": {"name": "PBE+D3", "program": "dft", "in_general": "The crystal is relaxed with density functional theory in a plane-wave PAW code, using PBE+D3, with spin. That is PBE, a GGA functional, with the D3(BJ) correction for dispersion forces. DFT starts from a learned potential's guess (PET-MAD or PET-OMat) where that lies near the starting structure, and from the starting structure too where the guess goes far. A few collinear magnetic orders are tried wherever a moment survives, and the relaxation keeps the starting symmetry unless such an order lowers it. All this is at 0 K, for perfectly ordered crystals, without zero-point energy, spin–orbit coupling or a Hubbard U."}, "values": {"volume_Å3_per_atom": 13.59, "density_g_per_cm3": 4.67, "formation_energy_eV_per_atom": -1.557, "band_gap_eV": 2.06, "least_direct_gap_eV": 2.06, "magnetic_order": "none"}, "structure": {"cell": {"a": 14.353, "c": 9.599}, "sites": [["Zn", "18f", 0.0218, 0.2119, 0.0842], ["Zn", "18f", 0.0253, 0.2157, 0.4173], ["Ge", "18f", 0.02, 0.2144, 0.7498], ["O", "18f", 0.0026, 0.3281, 0.7482], ["O", "18f", 0.0846, 0.2088, 0.9041], ["O", "18f", 0.0881, 0.2104, 0.5973], ["O", "18f", 0.1016, 0.2145, 0.2499]], "relaxed_in": "PBE+D3", "starting_structure": "a measured one from the Crystallography Open Database", "before_relaxation": {"space_group": "R-3", "cell": {"a": 14.27, "c": 9.581}, "sites": [["Zn", "18f", 0.021, 0.215, 0.083], ["Zn", "18f", 0.021, 0.215, 0.417], ["Ge", "18f", 0.021, 0.215, 0.75], ["O", "18f", 0.001, 0.329, 0.75], ["O", "18f", 0.091, 0.221, 0.904], ["O", "18f", 0.091, 0.222, 0.597], ["O", "18f", 0.109, 0.223, 0.25]]}}, "measured": ["Measured at an unlisted temperature: a = 14.270 Å and c = 9.581 Å (Soviet Physics Crystallography 15, 387, 1970; COD 9014631). The relaxed volume is 1.4% larger. In the measured cell, the relaxed fractional coordinates put every atom within 0.16 Å of its measured place."], "notes_on_the_results": {"notes": ["Relaxed Zn₂GeO₄: space group R-3, 42 atoms in the primitive cell, 13.59 Å³ per atom, 4.67 g/cm³", "Neighbours: Zn1 and Zn2 have 4 O at 1.95 to 1.99 Å [ZnO₄ tetrahedron, angles 102 to 117°]. Ge has 4 O (2 at 1.77 and 2 at 1.78 Å) [GeO₄ tetrahedron, angles 105 to 112°]. O1, O2, O3 and O4 have 1 Ge at 1.77 to 1.78 Å and 2 Zn at 1.95 to 1.99 Å. The shortest Zn–Ge distance is 3.19 Å and Zn–Zn 3.20 Å.", "DFT ends in this structure both from the starting structure and from a learned potential's guess.", "Formation energy: −1.557 eV per atom, from hcp Zn (space group P6_3/mmc), Ge (space group Fd-3m) and O₂ molecules.", "Magnetism: no moments survive from a start with parallel spins.", "Band gap (PBE+D3): 2.06 eV, direct, at Γ."]}, "run_times": {"this_calculation": ["The learned potential PET-MAD, first guess at the structure, which DFT may not use (42 atoms): 16 s on 4 vCPUs (AMD EPYC).", "PBE+D3 single point, 3 runs (42 atoms): from 11 s to 21 s (both of those: 3×3×3 k-mesh, spin-polarised) on 16 vCPUs (Intel Xeon), summing to 50 s.", "PBE+D3 relaxation, 2 runs (42 atoms, 3×3×3 k-mesh): 7 s (5 steps) and 20 s (6 steps) on 16 vCPUs.", "PBE+D3 single point with band energies (42 atoms, 3×3×3 k-mesh, bands at 47 k-points): 13 s on 16 vCPUs (AMD EPYC).", "PBE+D3 single point with band energies (42 atoms, 3×3×3 k-mesh, bands at 3 k-points): 11 s on 4 vCPUs (AMD EPYC).", "s-dftd3, D3 dispersion energies at several volumes (42 atoms): 1 s on 4 vCPUs (Intel Xeon).", "Together these used 26 vCPU-minutes."]}}